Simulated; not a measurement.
{"formula": "Sc2WRu3", "space_group": "Cmmm", "property": "electric field gradients and quadrupole couplings", "method": {"name": "r²SCAN", "program": "dft", "known_error": "In our tests on 74 crystals, 83 quadrupole couplings of various elements lay typically 10% from the measured ones, and within 25% four times in five, though small ones can be far off."}, "notes": ["The gradients are for atoms at rest. Vzz is the tensor's principal value of largest size. A coupling is the size of eQVzz/h, for the isotope's tabulated quadrupole moment Q (Stone, IAEA, INDC(NDS)-0833, 2021). A site's number counts its element's sites in the structure's order.", "Spin–orbit coupling is left out, which can move the gradients at and beside W. In our tests it moved some heavy elements' by next to nothing, and Bi's in Bi₂Se₃ by over half.", "We haven't compared a gradient at W with measurement, so the known error doesn't cover it."], "caution": "Some of these results are doubtful; see the notes after them.", "values": {"sites": {"Sc": {"Vzz_1e21_V_per_m2": -0.59, "asymmetry": 0.03, "Vzz_axis": "along a", "isotope": "45Sc", "quadrupole_coupling_size_MHz": 3.13, "highest_NQR_line_MHz": 0.672}, "W": {"Vzz_1e21_V_per_m2": 5.02, "asymmetry": 0.62}, "Ru1": {"Vzz_1e21_V_per_m2": -3.66, "asymmetry": 0.04, "isotope": "101Ru", "quadrupole_coupling_size_MHz": 40.7, "highest_NQR_line_MHz": 12.2}, "Ru2": {"Vzz_1e21_V_per_m2": -1.92, "asymmetry": 0.27, "isotope": "101Ru", "quadrupole_coupling_size_MHz": 21.4, "highest_NQR_line_MHz": 6.32}}}, "structure": {"cell": {"a": 4.502, "b": 13.403, "c": 3.134}, "sites": [["Sc", "4i", 0, 0.3329, 0], ["W", "2a", 0, 0, 0], ["Ru", "2c", 0.5, 0, 0.5], ["Ru", "4j", 0, 0.1571, 0.5]], "relaxed_in": "r²SCAN", "starting_structure": "a calculated one from the Alexandria database"}, "ground_state": {"method": "r²SCAN", "program": "dft", "energy_above_hull_meV_per_atom": 15, "magnetic_order": "none"}, "notes_on_the_results": {"notes": ["At Sc, a coarser mesh of k-points changes the gradient by 8%.", "At W, Ru1 and Ru2, a coarser mesh of k-points may change the gradient by up to a quarter, or by 0.04 × 10²¹ V/m² where it is small.", "The remaining notes are on the crystal's structure and ground state.", "Another structure of this formula, one built by analogy with a form of PaSc₂Ru₃, in space group P-3m1, lies 9 meV per atom below the crystal."]}, "run_times": {"this_property": ["r²SCAN single point with electric field gradients (6 atoms, 3,888 k-points): 18 s on 16 vCPUs (AMD EPYC).", "r²SCAN single point with electric field gradients (6 atoms, 1,920 k-points): 37 s on 4 vCPUs (AMD EPYC).", "Together these used 7.3 vCPU-minutes."]}}